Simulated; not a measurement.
{"formula": "Hf3TiO8", "space_group": "P-1", "property": "point defect", "of": {"defect": "Nb on Hf's site", "site": ["Hf", "2i", 0.2201, 0.794, 0.7704]}, "method": {"name": "DD-RSH-CAM supercell at one k-point, with the atoms relaxed from where r²SCAN left them after a search in PBEsol, and corrected for its size, with r²SCAN's changes of energy in a larger supercell of 192 atoms", "program": "Our DFT code for the hybrid's energies, with VASP 6.6.1 for the search and the defect's orbitals, our DFT code for the band gap and the permittivities, and pydefect 0.10.1 for the correction", "known_error": "Seventeen donors' levels were 0.19 eV from measured ones on average, but the six deeper than 0.1 eV were 0.4 off and the worst 1.7; those tests had no larger supercell and no relaxation in the hybrid. Those checks against measurement, and any on this hybrid's levels in the notes, took its energies from VASP, and weren't repeated with our DFT code's, which are used here."}, "notes": ["Each charge's spin was chosen at a k-point that splits degenerate levels, and in PBEsol unless another came close there, so a higher one may be the true one. Only the nearest neighbours are listed, so longer bonds may be left out. An element's sites are numbered in the order in which the structure lists them.", "The remaining notes are on the crystal's structure and ground state.", "In a wide-gap oxide of Ti, V, Nb, Ta, Mo or W, the gap in r²SCAN is typically 0 to 15% below the measured edge of absorption, by our tests."], "values": {"host_band_gap_eV": 5.97, "stable_charges": [1, -1], "further_charges_may_be_stable": true, "transition_levels": [{"charges": "+1/-1", "above_valence_band_eV": 4.39, "below_conduction_band_eV": 1.59}]}, "structure": {"cell": {"a": 5.044, "b": 5.26, "c": 10.203, "alpha": 90.66, "beta": 90.83, "gamma": 99.17}, "sites": [["Hf", "2i", 0.2154, 0.2859, 0.4804], ["Hf", "2i", 0.2183, 0.2916, 0.9786], ["Hf", "2i", 0.2201, 0.794, 0.7704], ["Ti", "2i", 0.2484, 0.7938, 0.2731], ["O", "2i", 0.0391, 0.0346, 0.6243], ["O", "2i", 0.0505, 0.0217, 0.1219], ["O", "2i", 0.0613, 0.533, 0.6248], ["O", "2i", 0.0633, 0.5293, 0.1342], ["O", "2i", 0.4273, 0.6471, 0.407], ["O", "2i", 0.426, 0.6567, 0.9168], ["O", "2i", 0.4337, 0.137, 0.3383], ["O", "2i", 0.4449, 0.16, 0.8323]], "relaxed_in": "r²SCAN", "starting_structure": "an ordered model of a disordered alloy, made by putting other elements into a structure from the Materials Project or the Crystallography Open Database and relaxing it with the learned potential PET-OMat"}, "ground_state": {"method": "r²SCAN", "program": "our DFT code", "energy_above_hull_meV_per_atom": 27, "magnetic_order": "none"}, "notes_on_the_results": {"notes": ["Charges from +1 to −1 were calculated, in a supercell of 96 atoms whose images lie 10.5 Å apart. There, at one mean-value k-point, away from Γ, VASP relaxed 61 defect structures with PBEsol, and then, with r²SCAN, the best at each charge that the defect held. A relaxation stops, often at its first step in the second functional, once it is predicted to gain under 4 meV more in the first or 8 meV in the second, and that gain is counted. One that runs out of steps may have up to 50 meV left. The size correction (after Kumagai and Oba) uses a static permittivity of 18 to 30 by axis. Each of three sites of Hf had its own search through the charges. The numbers here are for the site Hf3, on which the defect costs least in r²SCAN, to within 0.05 eV, at a charge of 0.", "VASP then relaxed the perfect cell and three of the defect's structures in DD-RSH-CAM, on the same lattice. The perfect cell's atoms moved by up to 0.06 Å, which gained 0.37 eV, and the defect's structures were given the same moves beforehand. The valence-band top is the perfect cell's highest level, moved by r²SCAN's step from its k-point to the true top. The gap of 5.97 eV is DD-RSH-CAM's by our DFT code on r²SCAN's structure, plus the 0.28 eV by which relaxing widened it at the cell's k-point. These values leave out spin–orbit coupling, which hardly changes the ground state's gap. DD-RSH-CAM's share of exact exchange falls from 100% at short range to 20% at long range, which is the inverse of the crystal's electronic permittivity, and is half way between at 0.3 Å. Where a band edge is made of d levels whose shell isn't full, DD-RSH-CAM's gap can be far too wide: by 1 to 3 eV in the monoxides from MnO to NiO (Liu et al., 2020, J. Phys.: Condens. Matter 32, 015502). In our tests it is 0.7 eV too wide in TiO₂, whose shell is empty, and in LiCoO₂, whose cobalt has no moment, it is 6.5 eV where HSE06 gives 4.2. Our DFT code then relaxed each of VASP's DD-RSH-CAM supercells further, with its own PAW files, starting from VASP's spins, and sought no other spin. The hybrid's structures, energies and forces, the potentials for its size corrections and the perfect cell's moves, gain and levels are all our DFT code's. VASP's runs give only the shapes and heights of the defect's orbitals, which decide whether a state counts, and the atoms' shares of the spin.", "With r²SCAN, VASP also relaxed the states that are stable or nearly so in a larger supercell, of 192 atoms whose images lie 13.4 Å apart, and corrected them likewise. That changed their energies by 0.00 eV at +1 and 0.00 eV at 0. DD-RSH-CAM wasn't run in that cell, and its energies at those charges are given the same changes.", "As the Fermi level rises through the gap, the defect's charge goes from +1 to −1. (+1/−1) lies 4.39 eV above the valence-band top and 1.59 eV below the conduction-band bottom. It takes more than one electron at once (negative U), and there the charge 0 lies 0.15 eV higher.", "Counting from the valence-band top, the study from r²SCAN's energies, in HSE06's gap of 4.6 eV, has (+1/0) at 3.71 eV. That puts (+1/0) 0.88 eV below HSE06's conduction-band bottom. That study's figures are by VASP.", "At a charge of +1, it has 7 O at 1.88 to 2.29 Å, where Hf had 7 O at 2.01 to 2.28 Å. At a charge of −1, with two unpaired electrons and 96% of the atoms' spin on one Ti and one Nb, it has 7 O at 1.98 to 2.29 Å, where Hf had 7 O at 2.01 to 2.28 Å.", "The following capture's numbers are only for information, and aren't settled, since one of its two states isn't counted as stable. At a charge of −1 the defect can capture a hole from the valence-band top, which frees 4.23 eV. The atoms then move, by 1.8 amu^½ Å in mass-weighted distance, and give 0.54 eV to phonons, so the emission peaks at 3.70 eV. Of that relaxation, 0.31 eV is the correction for the cell's size, mostly for the ions' polarisation beyond it. The motion and its forces are only those within the cell. By the forces that set off that motion, the phonons' mean energy is 141 meV, and so the Huang–Rhys factor is 3.8. That makes the band 0.65 eV wide at half its height in the cold, and 0.65 eV at 300 K. The two states' parabolas cross 6.3 eV up, which is the classical barrier to capture without light. Any error in DD-RSH-CAM's gap passes into these energies. This capture is at the level (0/−1), 4.23 eV above the valence-band top and 1.74 eV below the conduction-band bottom. That isn't among the levels above, since the state at a charge of 0 misses being stable by 0.15 eV where it comes nearest. In that state, with one unpaired electron and 93% of the atoms' spin on one Nb, it has 7 O at 1.97 to 2.29 Å, where Hf had 7 O at 2.01 to 2.28 Å.", "Where Nb has a partly filled d or f shell, its levels are less sure, since its starting structures and spins come from semilocal functionals, and a hybrid too can misplace such a shell. At a charge of −1 the extra electrons spread widely from each of the search's usual starting structures that settled in PBEsol, whose conduction band lies too low. A DX centre isn't ruled out.", "The levels on the other sites are only for information, and are from r²SCAN's energies in the first supercell, counted from HSE06's valence-band top. On Hf2 it costs 0.10 eV more in mid-gap, and has (+1/0) at 3.58 eV; (0/−1) at 4.16 eV. On Hf1 it costs 0.17 eV more in mid-gap, and has (+1/0) at 3.51 eV; (0/−1) at 3.81 eV."]}, "run_times": {"this_property": ["Our DFT code, r²SCAN DFPT permittivity and Born charges with their ground state (24 atoms, 40 k-points, further k-points of its own for the field's response): 98 s on 4 vCPUs (Intel Xeon 6975P-C).", "Our DFT code, RPA@r²SCAN dielectric matrix at one q-point with its ground state (24 atoms, 4 k-points, 1,115 empty bands, 150 eV screening cutoff): 55 s on 16 vCPUs (Intel Xeon).", "Our DFT code, DD-RSH-CAM single point (24 atoms, 18 k-points): 69 s on 16 vCPUs (AMD EPYC).", "Our DFT code, DD-RSH-CAM's screened stand-in single point with band energies (24 atoms, 18 k-points, bands at 7 k-points): 3.4 min on 16 vCPUs (AMD EPYC).", "Our DFT code, r²SCAN single point (24 atoms, 40 k-points): 21 s on 4 vCPUs (Intel Xeon 6975P-C).", "Our DFT code, HSE06 single point with band energies (24 atoms, 18 k-points, bands at 7 k-points): 2.8 min on 16 vCPUs (AMD EPYC).", "Our DFT code, r²SCAN single point with band energies (24 atoms, 72 k-points, bands at 4 k-points): 32 s on 4 vCPUs (Intel Xeon 6975P-C).", "Our DFT code, r²SCAN DFPT Γ-point phonons, permittivity and Born charges with their ground state (24 atoms, 40 k-points, further k-points of its own for the field's response): 3.3 min on 16 vCPUs (Intel Xeon).", "pydefect, finite-size charge corrections, 65 runs: 2 to 4 s each on 4 vCPUs, summing to 2.5 min.", "pydefect, finite-size charge corrections, 3 runs: 2 to 4 s each on 16 vCPUs (AMD EPYC), summing to 8 s.", "Our DFT code, DD-RSH-CAM single point of a supercell (96 atoms, 1 k-point): 5.7 min on 4 vCPUs (Intel Xeon).", "Our DFT code, DD-RSH-CAM single point of a supercell (96 atoms, 1 k-point, spin-polarised): 19 min on 16 vCPUs (Intel Xeon).", "Our DFT code, DD-RSH-CAM further relaxation of a supercell's atoms, 4 runs (96 atoms, 1 k-point): from 7.8 min (5 steps) to 83 min (spin-polarised, 5 steps) on 16 vCPUs (Intel Xeon), summing to 3.2 h.", "Its runs, timed or not, include those on the perfect crystal, and the semilocal search for the defect's structures."]}}